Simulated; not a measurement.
{"material": "amorphous In₇₁W₁₆Mg₁₃ oxide", "nominal_atomic_percent": {"In": 26.54, "Mg": 4.86, "O": 62.62, "W": 5.98}, "how_its_cells_were_made": "The learned potential PET-MAD-S 1.6 cooled 6 melts of about 100 atoms (starting temperature 3000 to 3500 K) at 67 to 230 K/ps, with its pressure corrected to DFT's, to 45% of their starting temperature, and then to 300 K in a few ps. VASP, in r²SCAN+rVV10 without spin, then relaxed each glass's atoms and volume at 0 K. Springs kept the hot anions from pairing. So fast a quench leaves more disorder than a real glass has, and the composition may really crystallise or unmix.", "cell": "Number 1 of 6. One cell's values scatter about the glass's.", "atoms_in_the_cell": {"In": 26, "Mg": 5, "O": 62, "W": 6}, "structure": {"method": "A learned potential's quench, last relaxed in r²SCAN+rVV10 by our DFT code.", "cubic_cell_side_angstrom": 10.916, "positions_angstrom": {"In": [[3.17, 10.0, 6.37], [7.63, 9.22, 8.91], [0.62, 0.58, 5.32], [9.2, 8.63, 5.8], [0.2, 9.93, 8.07], [8.56, 0.55, 0.15], [5.31, 10.9, 0.99], [1.06, 4.03, 8.81], [9.94, 4.16, 6.23], [3.11, 2.56, 2.56], [7.83, 3.64, 8.56], [7.88, 0.85, 6.06], [5.52, 0.87, 8.88], [4.24, 2.06, 5.59], [1.39, 4.4, 4.47], [10.01, 6.63, 8.88], [8.84, 10.1, 3.15], [10.2, 2.35, 3.16], [6.88, 4.63, 5.76], [4.19, 5.71, 4.33], [2.41, 10.46, 2.88], [3.75, 8.37, 9.41], [2.63, 0.9, 10.17], [1.81, 6.7, 7.04], [0.99, 7.65, 3.77], [5.78, 7.68, 6.68]], "Mg": [[5.5, 3.45, 0.09], [0.75, 2.86, 0.65], [5.78, 10.07, 4.14], [6.63, 6.44, 9.67], [9.15, 6.0, 3.5]], "O": [[5.86, 3.01, 8.95], [1.56, 0.24, 7.14], [6.6, 5.33, 7.89], [1.11, 6.1, 8.91], [9.73, 10.02, 9.67], [6.8, 8.83, 2.86], [0.03, 2.69, 5.11], [10.66, 0.3, 3.45], [3.22, 7.14, 0.02], [9.82, 2.01, 1.13], [8.28, 1.93, 4.01], [1.13, 8.98, 1.87], [8.41, 2.42, 10.14], [5.08, 3.75, 6.49], [9.19, 4.19, 2.37], [4.2, 4.2, 1.51], [0.05, 5.84, 4.03], [10.35, 4.35, 10.83], [4.38, 9.9, 2.52], [1.74, 9.46, 4.65], [6.79, 10.59, 10.42], [4.88, 5.17, 9.98], [9.85, 10.66, 6.43], [3.99, 6.09, 7.49], [8.34, 7.4, 9.64], [2.69, 1.13, 4.4], [2.11, 6.04, 2.32], [1.07, 2.17, 9.74], [2.16, 1.05, 1.35], [7.75, 8.14, 7.07], [7.63, 4.85, 10.64], [1.14, 3.3, 2.58], [7.2, 0.16, 7.89], [9.74, 4.56, 8.28], [1.09, 4.63, 6.62], [5.67, 8.06, 8.72], [4.63, 6.62, 2.48], [4.22, 0.78, 7.23], [2.53, 8.55, 7.76], [5.99, 1.16, 4.78], [7.02, 2.96, 1.43], [10.76, 7.51, 10.87], [7.57, 6.22, 2.34], [4.07, 10.31, 9.97], [4.81, 9.13, 5.55], [9.5, 9.82, 1.2], [10.72, 7.95, 7.22], [1.31, 9.9, 10.11], [4.99, 1.67, 2.53], [8.67, 5.48, 5.32], [3.4, 3.79, 4.34], [8.12, 2.92, 6.6], [6.23, 3.78, 3.88], [7.73, 10.03, 4.89], [3.17, 3.57, 8.41], [4.59, 1.69, 10.75], [6.14, 7.64, 0.36], [9.75, 8.19, 3.83], [7.3, 0.45, 2.12], [2.45, 6.59, 5.03], [5.92, 6.39, 5.08], [2.02, 4.49, 0.02]], "W": [[8.82, 3.79, 0.61], [0.1, 9.16, 0.35], [3.08, 5.59, 0.93], [4.64, 4.54, 8.22], [6.68, 2.22, 3.11], [6.26, 7.34, 2.07]]}}, "density": {"method": "The volume that VASP's r²SCAN+rVV10 gave after the learned potential's quench.", "known_error": "It was 4% from the measured density (root mean square) in 45 oxide glasses and dense films.", "g_per_cm3": 6.64}, "thermal_conductivity": {"method": "Calculated by the harmonic theory of Allen and Feldman, in r²SCAN+rVV10 without spin, by our plane-wave PAW DFT code. That relaxed the cell's atoms again at its volume, to 0.003 eV/Å, and found its force constants by perturbation theory, at 500 eV and Γ. They were interpolated to 4×4×4 wavevectors, with the long-ranged forces of the Born charges. A mode's diffusivity sums its couplings to the others by the heat flux, and we gave that sum's delta function a Gaussian's standard deviation of 1 meV, which is four spacings of the lower half of the modes. The modes have Bose–Einstein statistics, and the structure is frozen at every temperature. Anharmonicity, the long free paths of sound waves, any electrons' heat and a film's interfaces are left out.", "known_error": "It usually reads low, and it failed its check on films. For about 55 bulk oxide glasses at room temperature, it gave a median 0.8 of the measured value, and 0.65 to 1.1 for eight in ten. About a quarter of those were measured as diffusivities, which we multiplied by our own heat capacities. For 19 oxide and nitride films the median was 0.8 too, but that range was 0.5 to 1.6, and it predicted the changes between one laboratory's films no better than assuming none. In–Zn and In–Ga–Zn oxides read 0.45 to 0.75, and no oxide of Hf or Zr could be checked. Other temperatures are nearly unchecked, and the cold values can be much lower still, as Si₃N₄'s was at 100 K.", "at_300_k_w_per_m_k": 0.684, "along_x_y_and_z_at_300_k_w_per_m_k": [0.721, 0.631, 0.7], "by_temperature_w_per_m_k": {"100 K": 0.389, "150 K": 0.509, "200 K": 0.591, "250 K": 0.646, "300 K": 0.684, "400 K": 0.73, "500 K": 0.755, "600 K": 0.77}}, "dielectric_response": {"method": "Perturbation theory in r²SCAN+rVV10 by our DFT code, on a shifted 2×2×2 mesh, with the ions' part from the harmonic modes at Γ. One soft mode can dominate that part in a cell.", "known_error": "These weren't themselves checked against measurements. In 356 oxide cells both constants were a median 2% above those of a method in VASP, whose static constant erred by about 25% against measured oxides. That one was 1.6 to 1.8 times too high for five of nine films with much La or Zr, and only 0.4 to 0.6 of the four highest measured constants, those of Nb₂O₅, SrTa₂O₆, LaLuO₃ and a bismuth borate.", "electronic_dielectric_constant": 4.23, "static_dielectric_constant": 15.7, "mean_born_charges_e": {"In": 3.31, "Mg": 2.21, "O": -2.1, "W": 5.46}}, "notes_on_the_results": {"remarks": ["2 of the 6 melts showed Bragg peaks at first, and ended amorphous only when cooled again, faster."]}, "run_times": ["r²SCAN+rVV10 relaxation, perturbation theory with a field and Allen–Feldman sums in our DFT code (99 atoms): 643 s on 16 vCPUs (AMD EPYC)."]}